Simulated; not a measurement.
{"formula": "Co4AgGa5", "space_group": "P4/mmm", "property": "optical response and colour of a metal", "method": {"name": "r²SCAN", "program": "dft", "known_error": "In our tests on 21 metals, its reflectance near 633 nm missed the measured one by 4 percentage points in the median, but by 19 to 28 in copper, TiN and AuAl₂, and in an earlier test by 38 in VN."}, "notes": ["The spectrum is that of independent particles, without local fields or spin–orbit coupling. The free electrons' damping isn't calculated, but taken as 0.1 eV. The transitions between bands are smeared by 0.1 eV, and their lifetimes, which would smooth peaks and dips, are left out.", "A reflectance is a flat surface's at normal incidence, and the colour is that of its mirror reflection in daylight. They and ε are means over polarisations. The film is free-standing and has that mean ε, and the sunlight is AM1.5G. The sphere is far smaller than the wavelength, and a value for a range is a mean over photon energy.", "These are the figures of the magnetic order that is given, and can change much with that order. The plasma energy and colour can be far off if the moments are false.", "The lowest plasmon is taken as the first energy at which ε₁ rises through zero with an ε₂ under 2, or under 5 if that zero is sharp. The strongest peak of energy loss can lie far higher. Over 8 eV ε₁ often grazes zero, so the plasmon can be many eV wide, and another zero could have counted. Its energy hasn't been tested against measurement.", "The remaining notes are on the crystal's structure and ground state.", "r²SCAN puts the magnetic metals Cr, Fe and Co too low in energy beside many of their compounds, so one that has been made can seem unstable, most of all where that element is among its competing phases.", "r²SCAN can give a metal moments that are too large, or that the real one lacks, and can choose the wrong order."], "values": {"unscreened_plasma_energy_of_free_electrons_eV": 4.39, "least_unscreened_plasma_energy_over_polarisations_eV": 2.86, "polarisation_of_plasmon_and_onset": "across c", "lowest_plasmon_eV": 16.44, "interband_onset_eV": null, "reflectance_percent": {"450 nm": 43, "550 nm": 46, "633 nm": 51, "650 nm": 52}, "permittivity_at_633_nm": {"ε1": -0.59, "ε2": 17}, "interband_ε2": {"0.5 eV": 30, "0.75 eV": 27, "1 eV": 25, "1.25 eV": 25, "1.5 eV": 20, "2 eV": 17, "3 eV": 11, "5 eV": 12}, "plasmonic_quality_−ε1/ε2_at_633_nm": 0.03, "colour_CIELAB": {"L*": 74, "a*": 2, "b*": 5, "C*": 5}, "sunlight_absorbed_by_an_opaque_piece_percent": 45, "daylight_through_a_10_nm_film_percent": 30, "width_of_hyperbolic_range_eV": 0.0, "absorption_of_a_small_sphere_in_water_um2_per_um3": {"400 to 700 nm": 17, "700 to 1350 nm": 6.5}, "mean_interband_ε2_from_800_to_2500_nm": 24}, "structure": {"cell": {"a": 2.876, "c": 15.303}, "sites": [["Co", "2g", 0, 0, 0.2223], ["Co", "2g", 0, 0, 0.4082], ["Ag", "1a", 0, 0, 0], ["Ga", "1d", 0.5, 0.5, 0.5], ["Ga", "2h", 0.5, 0.5, 0.1322], ["Ga", "2h", 0.5, 0.5, 0.3159]], "relaxed_in": "r²SCAN", "starting_structure": "a calculated one from the Alexandria database"}, "ground_state": {"method": "r²SCAN", "program": "dft", "energy_above_hull_meV_per_atom": 57, "magnetic_order": "antiferromagnetic"}, "notes_on_the_results": {"notes": ["The free electrons' plasma energy is 4.39 eV (5.0 across c and 2.9 along c). The plasmon is given for light polarised across c, where the crystal conducts best. That polarisation's ε₁ first rises through zero at 1.96 eV, but with an ε₂ of 14 that is too damped to count as a plasmon. The lowest zero that is sharp, or has little loss, is the plasmon at 16.44 eV.", "Up to 8 eV, the mean ε₂ of the transitions between bands has a local peak of 13 at 4.4 eV. For light polarised across c, the ε₂ of the transitions between bands is already over 1 at 0.3 eV, the lowest energy that is looked at, so no onset is given. A clear window, in which it stays under 1 just above the plasmon, is looked for only where the plasmon lies under 5 eV.", "At 633 nm, depending on the polarisation, it reflects 48% across c and 57% along c, a contrast of 9 points.", "Between 0.5 and 5 eV, a small sphere of it in water absorbs with its most prominent peak at 3.88 eV, where its cross-section for each volume is 30 μm² per μm³ and ε is 2.8 + 9.7i for the polarisation that absorbs most. By 5 eV that cross-section has risen further, to 40. The sphere's plasmon needs ε₁ near −3.5 and a small ε₂.", "From 0.57 eV to 1.32 eV, ε₁ is negative for one polarisation and positive for another, and that is the widest of several such stretches. But to count as hyperbolic it has to be larger in size than ε₂ in both, and no such range is 0.05 eV wide. Within that stretch it comes nearest at 0.68 eV, where ε is −40 + 26i across c and 12 + 44i along c."]}, "run_times": {"this_property": ["r²SCAN single point with independent-particle optics (10 atoms, 784 k-points, 139 bands, k·p interpolation between the k-points, spin-polarised): 2.8 min on 16 vCPUs (Intel Xeon)."]}}